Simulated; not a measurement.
{"material": "amorphous Y₀.₇Zr₀.₃O₁.₄₁N₀.₁₆ on Si", "family": "amorphous insulators on silicon, germanium and other cubic channels", "design": {"channel": "Si", "host": "Y", "guest": "Zr", "share": 0.3, "nitrogen": 0.1}, "what": "one periodic stack of amorphous Y₀.₇Zr₀.₃O₁.₄₁N₀.₁₆ and Si(001), with two interfaces", "formula": "Y30Zr13N8O75Si88", "method": "A stack is periodic, with two abrupt interfaces on Si(001), and has no native oxide, interlayer, hydrogen or fixed charge. The insulator has just enough extra anions to take the electrons of the faces' cut bonds. The insulator was melted and quenched between the faces by the learned potential PET-MAD, with every mass set to 25 u, under restraints that keep the channel whole, its back bonds free of anions, the anions apart and the film unpolarised. Then r²SCAN relaxed it for up to about eight steps at one k-point, with the channel's inner planes held, and lined up the two sides by the potentials at their atoms. The insulator's edges are medians over 6 cells of the glass alone, which PET-MAD quenched and r²SCAN relaxed. They are from PBE0 with 1/ε∞ of exact exchange, in one snapshot of PET-MAD's zero-point and 300 K vibrations. The channel's edges are HSE06's at r²SCAN's lattice, with the valence edge raised as spin–orbit coupling raises r²SCAN's. The code is our DFT code, but for the channel's lattice and spin–orbit shift and the glass's ε∞, which are VASP's.", "check_against_measurements": {"summary": "This method failed its check, against internal photoemission from one group on 12 channels and photoemission from seven groups on silicon. Between channels, a change in the insulator's conduction edge over the channel's valence edge was 0.68 eV off (root mean square), where 0.5 was allowed and predicting no change gives 0.70. A change of insulator was 0.69 eV off for electrons, against 0.64, and 0.87 for holes, against 0.92. Without silica, both were about twice as far off as predicting no change. Against internal photoemission, the conduction edges of insulators other than silica lay 0.5 eV too low on silicon, on average, and 0.5 eV too high on germanium. Barriers for holes were 0.7 eV too high on average, and Al₂O₃'s and HfO₂'s on silicon 0.9 to 2.3 eV too high. Nine of the alloy channels weren't compared, SiGe among them. The channel's gap, which the barrier for electrons subtracts, is unchecked, as are the density, the permittivity and the bonds.", "properties": {}}, "caveats": ["The potential feels no long-range field, and it sets where the ions near the interface end up, and so the interface's dipole. Melting eight pairs again in r²SCAN moved their mean barriers by up to 0.7 eV, and the standard errors leave that out.", "A stack has a gap if r²SCAN gives it over 0.3 eV at its one k-point. The others are averaged in, and the mean is unsound if they are the majority.", "By our own rule, a cell is partly crystallised if its cations' strongest Bragg peak is over half a perfect crystal's. Glassy ones have 0.15 to 0.4 of it, and some lie between.", "The hybrid's gaps of these glasses can miss those of real films by about 2 eV either way. Silica's is 9.9 eV against a measured 8.9 (Afanas'ev and Stesmans, 2000)."], "against_photoemission": "This very pair wasn't compared. In the check's Y₂O₃ on Si, the insulator's conduction edge over the channel's valence edge is 0.13 eV below the median of 2 series of measurements (whose values span 0.4 eV), and the barrier for holes is 0.14 eV below the median of 2 series of measurements (whose values span 0.8 eV). Nitrogen moves the valence edge, and this design may miss by another amount.", "this_stack": {"electron_barrier_ev": 1.049, "hole_barrier_ev": 2.675, "r2scan_gap_at_one_k_point_ev": 1.179}, "mean_of_all_stacks": {"electron_barrier_ev": 1.477, "hole_barrier_ev": 2.247, "percent_with_a_gap": 100.0}, "partly_crystallised": false, "strongest_bragg_peak_of_the_cations": 0.233, "mean_atom_of_the_channel_faces": {"bonds_to_insulator_anions": 2.0, "bonds_to_insulator_cations": 0.0, "bonds_along_the_face": 0.0, "share_with_under_four_bonds": 0.0}, "largest_force_left_ev_angstrom": 0.11, "quench_ps": 13.8, "structure_from_learned_potential": {"lattice_angstrom": [[10.88, 0.0, 0.0], [0.0, 10.88, 0.0], [0.0, 0.0, 31.084]], "sites_fractional": [["Si", 0.017, 0.0194, 0.4378], ["Si", 0.234, 0.2246, 0.4435], ["Si", 0.0252, 0.5146, 0.4451], ["Si", 0.2378, 0.7347, 0.4358], ["Si", 0.5126, 0.0284, 0.4356], ["Si", 0.7207, 0.2247, 0.4374], ["Si", 0.5266, 0.5237, 0.4411], ["Si", 0.7211, 0.746, 0.439], ["Si", 0.1268, 0.3723, 0.3992], ["Si", 0.3739, 0.1349, 0.3931], ["Si", 0.1266, 0.8782, 0.3942], ["Si", 0.3792, 0.6208, 0.3953], ["Si", 0.6273, 0.3799, 0.3958], ["Si", 0.87, 0.123, 0.394], ["Si", 0.6169, 0.8794, 0.3929], ["Si", 0.8743, 0.6261, 0.4003], ["Si", 0.9993, 0.2519, 0.3521], ["Si", 0.2522, 0.0026, 0.3503], ["Si", 0.9977, 0.7489, 0.3523], ["Si", 0.2501, 0.4958, 0.352], ["Si", 0.5015, 0.2573, 0.3504], ["Si", 0.7498, 0.9971, 0.3496], ["Si", 0.4967, 0.7497, 0.3499], ["Si", 0.7549, 0.5025, 0.3522], ["Si", 0.125, 0.125, 0.3062], ["Si", 0.375, 0.375, 0.3062], ["Si", 0.125, 0.625, 0.3062], ["Si", 0.375, 0.875, 0.3062], ["Si", 0.625, 0.125, 0.3062], ["Si", 0.875, 0.375, 0.3062], ["Si", 0.625, 0.625, 0.3062], ["Si", 0.875, 0.875, 0.3062], ["Si", 0.0, 0.0, 0.2625], ["Si", 0.25, 0.25, 0.2625], ["Si", 0.0, 0.5, 0.2625], ["Si", 0.25, 0.75, 0.2625], ["Si", 0.5, 0.0, 0.2625], ["Si", 0.75, 0.25, 0.2625], ["Si", 0.5, 0.5, 0.2625], ["Si", 0.75, 0.75, 0.2625], ["Si", 0.125, 0.375, 0.2187], ["Si", 0.375, 0.125, 0.2187], ["Si", 0.125, 0.875, 0.2187], ["Si", 0.375, 0.625, 0.2187], ["Si", 0.625, 0.375, 0.2187], ["Si", 0.875, 0.125, 0.2187], ["Si", 0.625, 0.875, 0.2187], ["Si", 0.875, 0.625, 0.2187], ["Si", 0.0, 0.25, 0.175], ["Si", 0.25, 0.0, 0.175], ["Si", 0.0, 0.75, 0.175], ["Si", 0.25, 0.5, 0.175], ["Si", 0.5, 0.25, 0.175], ["Si", 0.75, 0.0, 0.175], ["Si", 0.5, 0.75, 0.175], ["Si", 0.75, 0.5, 0.175], ["Si", 0.125, 0.125, 0.1312], ["Si", 0.375, 0.375, 0.1312], ["Si", 0.125, 0.625, 0.1312], ["Si", 0.375, 0.875, 0.1312], ["Si", 0.625, 0.125, 0.1312], ["Si", 0.875, 0.375, 0.1312], ["Si", 0.625, 0.625, 0.1312], ["Si", 0.875, 0.875, 0.1312], ["Si", 0.9982, 0.9959, 0.087], ["Si", 0.2533, 0.253, 0.088], ["Si", 0.9989, 0.5038, 0.0879], ["Si", 0.246, 0.7559, 0.0875], ["Si", 0.4947, 0.0015, 0.0866], ["Si", 0.752, 0.2452, 0.0881], ["Si", 0.5031, 0.4981, 0.0855], ["Si", 0.7479, 0.7478, 0.0838], ["Si", 0.13, 0.3819, 0.0462], ["Si", 0.3753, 0.1332, 0.0421], ["Si", 0.126, 0.8815, 0.0409], ["Si", 0.3719, 0.6313, 0.0454], ["Si", 0.6359, 0.3685, 0.0421], ["Si", 0.8666, 0.1121, 0.0434], ["Si", 0.6094, 0.8709, 0.0417], ["Si", 0.8763, 0.6164, 0.0391], ["Si", 0.0025, 0.2471, 0.0101], ["Si", 0.2168, 0.0493, 0.9999], ["Si", 0.0227, 0.7287, 0.9989], ["Si", 0.2361, 0.5258, 0.0008], ["Si", 0.5268, 0.2291, 0.9978], ["Si", 0.715, 0.0067, 0.9974], ["Si", 0.4895, 0.7413, 0.9951], ["Si", 0.7965, 0.4466, 0.9962], ["Y", 0.9496, 0.1931, 0.6106], ["O", 0.5993, 0.5228, 0.8748], ["Y", 0.2482, 0.6202, 0.7788], ["O", 0.5242, 0.3238, 0.6806], ["Y", 0.2855, 0.0657, 0.6246], ["N", 0.8914, 0.5983, 0.7027], ["O", 0.7305, 0.5246, 0.5501], ["Y", 0.8949, 0.554, 0.626], ["O", 0.3404, 0.0936, 0.6964], ["O", 0.9815, 0.3964, 0.5918], ["O", 0.1326, 0.112, 0.454], ["O", 0.0748, 0.6826, 0.639], ["Zr", 0.6706, 0.6734, 0.8278], ["Y", 0.4556, 0.4495, 0.8297], ["Zr", 0.2374, 0.6999, 0.6097], ["Zr", 0.9122, 0.5629, 0.7678], ["Y", 0.6761, 0.4498, 0.7016], ["O", 0.6219, 0.1184, 0.9838], ["Y", 0.7547, 0.7265, 0.5453], ["O", 0.6219, 0.8533, 0.83], ["O", 0.2423, 0.2612, 0.6029], ["O", 0.1788, 0.7402, 0.8888], ["Zr", 0.3045, 0.8759, 0.9071], ["O", 0.2668, 0.6856, 0.7129], ["O", 0.7405, 0.9304, 0.9524], ["O", 0.4456, 0.8566, 0.7344], ["O", 0.5781, 0.853, 0.6625], ["Zr", 0.1176, 0.0964, 0.9175], ["O", 0.2047, 0.2074, 0.7657], ["N", 0.5078, 0.33, 0.5797], ["O", 0.2611, 0.37, 0.6935], ["O", 0.7874, 0.7312, 0.6211], ["Y", 0.3669, 0.3889, 0.6349], ["O", 0.0828, 0.0294, 0.6037], ["Y", 0.8931, 0.1382, 0.8598], ["O", 0.1269, 0.6239, 0.9809], ["N", 0.1072, 0.1582, 0.9833], ["O", 0.3258, 0.8437, 0.6411], ["Y", 0.8964, 0.0535, 0.7076], ["O", 0.4111, 0.784, 0.9526], ["Y", 0.1534, 0.3567, 0.5467], ["N", 0.0217, 0.4777, 0.4982], ["O", 0.1659, 0.9751, 0.8701], ["Y", 0.7479, 0.7632, 0.6949], ["O", 0.7671, 0.2111, 0.5703], ["O", 0.4811, 0.4652, 0.4861], ["O", 0.3267, 0.4351, 0.7771], ["O", 0.3737, 0.2765, 0.8502], ["O", 0.2682, 0.8309, 0.7982], ["O", 0.5263, 0.0969, 0.6328], ["Zr", 0.4351, 0.7279, 0.6824], ["Y", 0.1831, 0.3264, 0.8246], ["O", 0.8141, 0.3796, 0.7461], ["Y", 0.8578, 0.3765, 0.5313], ["O", 0.4477, 0.0507, 0.7829], ["O", 0.75, 0.4003, 0.6409], ["N", 0.174, 0.8097, 0.5623], ["Y", 0.977, 0.8484, 0.6049], ["Y", 0.1269, 0.0368, 0.5314], ["O", 0.7768, 0.0995, 0.6485], ["O", 0.7182, 0.9616, 0.729], ["O", 0.9069, 0.345, 0.9846], ["O", 0.2567, 0.5084, 0.8558], ["Y", 0.3913, 0.2858, 0.7364], ["Y", 0.5262, 0.4896, 0.9407], ["Zr", 0.1666, 0.5706, 0.9066], ["O", 0.2798, 0.2537, 0.4934], ["O", 0.7543, 0.8245, 0.4822], ["Y", 0.5356, 0.0172, 0.7002], ["O", 0.0085, 0.1951, 0.68], ["Y", 0.412, 0.8647, 0.5297], ["O", 0.4815, 0.6603, 0.8073], ["Y", 0.0737, 0.8515, 0.8198], ["Y", 0.5314, 0.5217, 0.5497], ["O", 0.0231, 0.2027, 0.5412], ["Y", 0.7721, 0.0471, 0.5107], ["Zr", 0.8578, 0.8586, 0.9121], ["O", 0.6254, 0.6345, 0.4551], ["O", 0.5831, 0.6341, 0.9808], ["Zr", 0.4493, 0.8529, 0.8006], ["N", 0.6139, 0.127, 0.4611], ["O", 0.5859, 0.0117, 0.5457], ["O", 0.7711, 0.7242, 0.7761], ["O", 0.8268, 0.9286, 0.5657], ["O", 0.5853, 0.628, 0.7022], ["O", 0.9445, 0.0337, 0.918], ["O", 0.7815, 0.5106, 0.8183], ["Y", 0.6651, 0.9585, 0.6083], ["O", 0.22, 0.5559, 0.5613], ["O", 0.3253, 0.0415, 0.5551], ["Zr", 0.818, 0.4948, 0.8869], ["O", 0.4226, 0.9375, 0.8635], ["O", 0.9274, 0.8761, 0.6769], ["O", 0.9964, 0.5135, 0.8969], ["O", 0.7428, 0.4709, 0.947], ["O", 0.2766, 0.7619, 0.4858], ["O", 0.0617, 0.9427, 0.7524], ["Zr", 0.7499, 0.3037, 0.7991], ["Y", 0.0888, 0.3266, 0.7211], ["N", 0.0529, 0.6829, 0.7787], ["O", 0.392, 0.5947, 0.632], ["O", 0.0494, 0.4265, 0.7813], ["O", 0.7884, 0.6955, 0.8813], ["O", 0.803, 0.2554, 0.48], ["O", 0.815, 0.3213, 0.8632], ["O", 0.4908, 0.3003, 0.9543], ["O", 0.9678, 0.7783, 0.953], ["O", 0.8652, 0.1478, 0.7845], ["O", 0.1189, 0.6417, 0.4502], ["Y", 0.4641, 0.1699, 0.5252], ["O", 0.0749, 0.2252, 0.8729], ["Zr", 0.1129, 0.6622, 0.5219], ["Y", 0.4899, 0.1211, 0.8472], ["Y", 0.7551, 0.9612, 0.7964], ["O", 0.5449, 0.7281, 0.5534], ["O", 0.4248, 0.9831, 0.4751], ["O", 0.9691, 0.9779, 0.4856], ["Zr", 0.6394, 0.2551, 0.6181], ["Y", 0.062, 0.7524, 0.7083], ["O", 0.5719, 0.3331, 0.7837], ["Y", 0.2496, 0.0159, 0.7513], ["N", 0.2635, 0.0049, 0.9499], ["O", 0.9556, 0.6853, 0.5553], ["O", 0.686, 0.1259, 0.8366], ["O", 0.8919, 0.9205, 0.8473], ["O", 0.2977, 0.4999, 0.9521]]}, "structure_after_r2scan": {"lattice_angstrom": [[10.88, 0.0, 0.0], [0.0, 10.88, 0.0], [0.0, 0.0, 31.084]], "sites_fractional": [["Si", 0.018, 0.0197, 0.4368], ["Si", 0.2357, 0.2239, 0.4424], ["Si", 0.028, 0.5151, 0.4443], ["Si", 0.2376, 0.735, 0.4345], ["Si", 0.5147, 0.0279, 0.4354], ["Si", 0.7238, 0.2247, 0.4369], ["Si", 0.5269, 0.5246, 0.4402], ["Si", 0.723, 0.7457, 0.4375], ["Si", 0.128, 0.3725, 0.3988], ["Si", 0.3762, 0.1338, 0.3929], ["Si", 0.1268, 0.8786, 0.3935], ["Si", 0.3791, 0.6213, 0.3948], ["Si", 0.6284, 0.38, 0.3959], ["Si", 0.8709, 0.1235, 0.3934], ["Si", 0.6175, 0.8789, 0.3926], ["Si", 0.8756, 0.6248, 0.4003], ["Si", 0.0006, 0.2517, 0.3515], ["Si", 0.2526, 0.0033, 0.3499], ["Si", 0.9981, 0.7483, 0.3519], ["Si", 0.2505, 0.496, 0.3515], ["Si", 0.5024, 0.2573, 0.3502], ["Si", 0.75, 0.9973, 0.3493], ["Si", 0.4972, 0.7498, 0.3495], ["Si", 0.7547, 0.5029, 0.3517], ["Si", 0.125, 0.125, 0.3062], ["Si", 0.375, 0.375, 0.3062], ["Si", 0.125, 0.625, 0.3062], ["Si", 0.375, 0.875, 0.3062], ["Si", 0.625, 0.125, 0.3062], ["Si", 0.875, 0.375, 0.3062], ["Si", 0.625, 0.625, 0.3062], ["Si", 0.875, 0.875, 0.3062], ["Si", 0.0, 0.0, 0.2625], ["Si", 0.25, 0.25, 0.2625], ["Si", 0.0, 0.5, 0.2625], ["Si", 0.25, 0.75, 0.2625], ["Si", 0.5, 0.0, 0.2625], ["Si", 0.75, 0.25, 0.2625], ["Si", 0.5, 0.5, 0.2625], ["Si", 0.75, 0.75, 0.2625], ["Si", 0.125, 0.375, 0.2187], ["Si", 0.375, 0.125, 0.2187], ["Si", 0.125, 0.875, 0.2187], ["Si", 0.375, 0.625, 0.2187], ["Si", 0.625, 0.375, 0.2187], ["Si", 0.875, 0.125, 0.2187], ["Si", 0.625, 0.875, 0.2187], ["Si", 0.875, 0.625, 0.2187], ["Si", 0.0, 0.25, 0.175], ["Si", 0.25, 0.0, 0.175], ["Si", 0.0, 0.75, 0.175], ["Si", 0.25, 0.5, 0.175], ["Si", 0.5, 0.25, 0.175], ["Si", 0.75, 0.0, 0.175], ["Si", 0.5, 0.75, 0.175], ["Si", 0.75, 0.5, 0.175], ["Si", 0.125, 0.125, 0.1312], ["Si", 0.375, 0.375, 0.1312], ["Si", 0.125, 0.625, 0.1312], ["Si", 0.375, 0.875, 0.1312], ["Si", 0.625, 0.125, 0.1312], ["Si", 0.875, 0.375, 0.1312], ["Si", 0.625, 0.625, 0.1312], ["Si", 0.875, 0.875, 0.1312], ["Si", 0.9983, 0.9952, 0.0868], ["Si", 0.2541, 0.2528, 0.0879], ["Si", 0.9998, 0.5033, 0.0877], ["Si", 0.2464, 0.7551, 0.0874], ["Si", 0.4956, 0.0011, 0.0865], ["Si", 0.7522, 0.2443, 0.0878], ["Si", 0.5037, 0.4978, 0.0857], ["Si", 0.7477, 0.7473, 0.0837], ["Si", 0.1303, 0.3808, 0.0459], ["Si", 0.3766, 0.1333, 0.0418], ["Si", 0.1275, 0.8816, 0.0402], ["Si", 0.3725, 0.6295, 0.0454], ["Si", 0.6361, 0.3694, 0.0418], ["Si", 0.8671, 0.1117, 0.043], ["Si", 0.6098, 0.8703, 0.0412], ["Si", 0.8764, 0.6165, 0.0386], ["Si", 0.0029, 0.2461, 0.0098], ["Si", 0.2184, 0.0494, 0.9994], ["Si", 0.024, 0.7283, 0.9988], ["Si", 0.2361, 0.525, 0.0009], ["Si", 0.5277, 0.2301, 0.9973], ["Si", 0.7147, 0.008, 0.9976], ["Si", 0.4897, 0.7394, 0.9953], ["Si", 0.7982, 0.4459, 0.9961], ["Y", 0.953, 0.1934, 0.6101], ["O", 0.6024, 0.5237, 0.8743], ["Y", 0.2369, 0.6119, 0.7804], ["O", 0.5269, 0.3207, 0.6798], ["Y", 0.2865, 0.0653, 0.6242], ["N", 0.8963, 0.6005, 0.7021], ["O", 0.734, 0.5253, 0.5487], ["Y", 0.8954, 0.5531, 0.6263], ["O", 0.3439, 0.0936, 0.6962], ["O", 0.9832, 0.3966, 0.5914], ["O", 0.1345, 0.1115, 0.4524], ["O", 0.0771, 0.6815, 0.638], ["Zr", 0.6742, 0.6759, 0.8277], ["Y", 0.463, 0.4496, 0.8273], ["Zr", 0.2409, 0.6992, 0.6095], ["Zr", 0.913, 0.5684, 0.767], ["Y", 0.6752, 0.4443, 0.7046], ["O", 0.6228, 0.1195, 0.9825], ["Y", 0.7582, 0.7269, 0.5439], ["O", 0.623, 0.8557, 0.8287], ["O", 0.2469, 0.2592, 0.6013], ["O", 0.1795, 0.7366, 0.8882], ["Zr", 0.3028, 0.872, 0.9076], ["O", 0.2684, 0.6787, 0.7145], ["O", 0.7418, 0.9321, 0.9523], ["O", 0.4461, 0.856, 0.7343], ["O", 0.5801, 0.85, 0.6621], ["Zr", 0.12, 0.0985, 0.9171], ["O", 0.2058, 0.2083, 0.7648], ["N", 0.5127, 0.3289, 0.5793], ["O", 0.2622, 0.3661, 0.692], ["O", 0.7908, 0.7309, 0.62], ["Y", 0.3701, 0.3876, 0.6341], ["O", 0.0857, 0.0289, 0.6025], ["Y", 0.8929, 0.1396, 0.8603], ["O", 0.1277, 0.6232, 0.9806], ["N", 0.1081, 0.1575, 0.9827], ["O", 0.3227, 0.8426, 0.6435], ["Y", 0.9014, 0.0527, 0.7066], ["O", 0.4092, 0.7794, 0.9525], ["Y", 0.1568, 0.3574, 0.5456], ["N", 0.0287, 0.477, 0.4975], ["O", 0.1665, 0.9749, 0.8698], ["Y", 0.7494, 0.7623, 0.6947], ["O", 0.7716, 0.2134, 0.5699], ["O", 0.4816, 0.4685, 0.4858], ["O", 0.3334, 0.4353, 0.7758], ["O", 0.3818, 0.2734, 0.8454], ["O", 0.267, 0.8267, 0.7976], ["O", 0.531, 0.0945, 0.632], ["Zr", 0.4348, 0.7238, 0.6835], ["Y", 0.1894, 0.3264, 0.8239], ["O", 0.8302, 0.3779, 0.7457], ["Y", 0.8619, 0.3766, 0.5307], ["O", 0.448, 0.048, 0.7841], ["O", 0.7514, 0.3996, 0.6428], ["N", 0.1805, 0.809, 0.5618], ["Y", 0.9805, 0.8468, 0.6039], ["Y", 0.1297, 0.0382, 0.5303], ["O", 0.7819, 0.0986, 0.6473], ["O", 0.7213, 0.9641, 0.7278], ["O", 0.9075, 0.3441, 0.984], ["O", 0.261, 0.5064, 0.8554], ["Y", 0.3928, 0.2847, 0.7355], ["Y", 0.5288, 0.4901, 0.9406], ["Zr", 0.1685, 0.5679, 0.9067], ["O", 0.2811, 0.2513, 0.4927], ["O", 0.7571, 0.8237, 0.4809], ["Y", 0.5369, 0.0142, 0.6991], ["O", 0.0126, 0.1953, 0.6791], ["Y", 0.4129, 0.8629, 0.5289], ["O", 0.4872, 0.6591, 0.8073], ["Y", 0.0735, 0.857, 0.8187], ["Y", 0.5351, 0.5224, 0.5494], ["O", 0.0261, 0.2032, 0.5406], ["Y", 0.7752, 0.0483, 0.5106], ["Zr", 0.8597, 0.8604, 0.9123], ["O", 0.6262, 0.6354, 0.4537], ["O", 0.5865, 0.6354, 0.98], ["Zr", 0.4482, 0.8476, 0.8005], ["N", 0.6177, 0.1262, 0.4597], ["O", 0.5903, 0.0103, 0.5451], ["O", 0.7708, 0.7239, 0.7745], ["O", 0.8302, 0.9285, 0.565], ["O", 0.5884, 0.6247, 0.7014], ["O", 0.9467, 0.0342, 0.9174], ["O", 0.7841, 0.5126, 0.8172], ["Y", 0.6683, 0.9557, 0.6077], ["O", 0.2229, 0.5543, 0.5611], ["O", 0.3287, 0.0397, 0.555], ["Zr", 0.8197, 0.4965, 0.8867], ["O", 0.4213, 0.9292, 0.8634], ["O", 0.9311, 0.8762, 0.6758], ["O", 0.9987, 0.5128, 0.8954], ["O", 0.7444, 0.4701, 0.9466], ["O", 0.2794, 0.7623, 0.4843], ["O", 0.0657, 0.946, 0.7508], ["Zr", 0.7551, 0.3055, 0.7981], ["Y", 0.0899, 0.3283, 0.7207], ["N", 0.0479, 0.6915, 0.7777], ["O", 0.3946, 0.5937, 0.632], ["O", 0.0689, 0.4419, 0.7798], ["O", 0.7931, 0.6965, 0.8805], ["O", 0.8058, 0.2556, 0.4797], ["O", 0.8181, 0.3238, 0.8618], ["O", 0.4907, 0.3002, 0.9534], ["O", 0.9702, 0.7782, 0.9525], ["O", 0.8687, 0.1486, 0.7847], ["O", 0.1186, 0.6437, 0.4492], ["Y", 0.4654, 0.1673, 0.5248], ["O", 0.0767, 0.224, 0.8707], ["Zr", 0.1176, 0.6621, 0.5213], ["Y", 0.4903, 0.1129, 0.8495], ["Y", 0.7543, 0.9662, 0.7956], ["O", 0.548, 0.728, 0.5524], ["O", 0.4269, 0.9853, 0.4754], ["O", 0.9719, 0.9791, 0.485], ["Zr", 0.6435, 0.255, 0.6181], ["Y", 0.0668, 0.7543, 0.7075], ["O", 0.5834, 0.3456, 0.7766], ["Y", 0.2544, 0.0162, 0.7513], ["N", 0.2656, 0.006, 0.9491], ["O", 0.9586, 0.6873, 0.5532], ["O", 0.6831, 0.1323, 0.8342], ["O", 0.8903, 0.9243, 0.8465], ["O", 0.2977, 0.4965, 0.9524]]}, "definitions": "The barrier for holes is the channel's valence edge less the insulator's, and that for electrons is the insulator's conduction edge less the channel's. By our own rule, the glass's valence edge passes over one filled level for every 20 anions, which in oxides usually puts it 0.2 to 0.7 eV under the highest, and with nitrogen can put it further. Its conduction edge passes over up to as many empty levels that are spread over fewer than ten atoms.", "run_times": ["r²SCAN and HSE06 on the channel's crystal in our DFT code (8 atoms): 26 s on 16 vCPUs (Intel Xeon).", "melt, quench and vibrations of the glass with PET-MAD, 6 runs (103 atoms): 880 to 2,681 s each on 4 vCPUs (AMD EPYC, Intel Xeon).", "r²SCAN relaxation of the glass in our DFT code, 6 runs (103 atoms): 172 to 468 s each on 16 vCPUs (AMD EPYC, Intel Xeon).", "levels of the glass in our DFT code, once with HSE06 and twice with dielectric-dependent PBE0, 6 runs (103 atoms): 331 to 553 s each on 16 vCPUs (AMD EPYC, Intel Xeon).", "melt and quench of the insulator on the channel with PET-MAD, 10 runs (214 atoms): 528 to 1,082 s each on 16 vCPUs (AMD EPYC, Intel Xeon).", "r²SCAN relaxation of the stack in our DFT code, 10 runs (214 atoms): 134 to 259 s each on 16 vCPUs (AMD EPYC, Intel Xeon)."]}